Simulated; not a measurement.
{"formula": "Sc2Ni3Ru", "space_group": "R-3m", "property": "plasma frequency and Fermi velocity", "method": {"name": "r²SCAN", "program": "The DFT code and BoltzTraP2 26.3.1", "known_error": "In our tests on 28 metals, its plasma frequencies missed the measured ones by 13% in the median and were mostly too high, most of all in the magnets Fe and FeSn, at 1.7 and 2.6 times the measured."}, "notes": ["BoltzTraP2 interpolated the bands from 670 irreducible k-points. The sums over the Fermi surface are at 300 K, without spin–orbit coupling. The plasma frequency is Drude's, unscreened. All electrons are taken to have one mean free path λ, which isn't calculated. Correlations that make electrons heavier are left out."], "values": {"plasma_frequency_eV": 3.7, "rms_fermi_velocity_1e5_m_per_s": 2.95, "resistivity_times_mean_free_path_1e-16_ohm_m2": 11.9, "lowest_plasma_frequency_eV": 3.55, "highest_plasma_frequency_eV": 3.97, "resistivity_times_mean_free_path_along_best_axis_1e-16_ohm_m2": 9.72, "resistivity_times_mean_free_path_along_worst_axis_1e-16_ohm_m2": 13.3}, "structure": {"cell": {"a": 4.842, "c": 12.473}, "sites": [["Sc", "6c", 0, 0, 0.3762], ["Ni", "9d", 0.5, 0, 0.5], ["Ru", "3a", 0, 0, 0]], "relaxed_in": "r²SCAN", "starting_structure": "a calculated one from the Alexandria database"}, "ground_state": {"method": "r²SCAN", "program": "dft", "energy_above_hull_meV_per_atom": 19, "magnetic_order": "none"}, "notes_on_the_results": {"notes": ["The plasma frequency is 3.55 eV in the ab plane and 3.97 along c, with a root mean square of 3.70. On their own k-mesh, these sums have 0.84 states per eV and atom at the Fermi level.", "The resistivity times λ is 13.3 × 10⁻¹⁶ Ω m² in the ab plane and 9.72 along c, with a harmonic mean of 11.9.", "The remaining notes are on the crystal's structure and ground state.", "Another structure of this formula, one from Alexandria in space group P6_3/mmc, lies 15 meV per atom below the crystal."]}, "run_times": {"this_property": ["r²SCAN single point with band energies, 4 runs (6 atoms, 8×8×8 k-mesh): from 13 s (bands at 111 k-points) to 27 s (bands at 320 k-points) on 4 vCPUs (Intel Xeon), summing to 81 s.", "r²SCAN single point with band energies (6 atoms, 8×8×8 k-mesh, bands at 670 k-points): 6 s on 16 vCPUs (AMD EPYC).", "BoltzTraP2, band interpolation and Boltzmann transport, 3 runs (6 atoms, 7 bands): from 4 s (111 irreducible k-points) to 6 s (670 irreducible k-points) on 4 vCPUs (Intel Xeon), summing to 15 s.", "Together these used 8.0 vCPU-minutes."]}}